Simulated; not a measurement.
{"formula": "Li4Tb3ErTe8", "space_group": "R-3m", "property": "band gap", "method": {"name": "HSE06, without phonons or spin–orbit coupling, but for the values that name the coupling", "program": "our DFT code", "known_error": "In our tests on six semiconductors with 4f electrons in the core, HSE06's gap was narrower than the measured one, mostly an edge of absorption, by 0.35 eV on average and by up to 0.6."}, "notes": ["Whether the gap is direct is left open, since the calculated cell is nearly 4 copies of a smaller one, whose bands it folds together.", "Real 4f levels can lie within the gap, and absorb light below it.", "The remaining notes are on the crystal's structure and ground state.", "Tb and Er are calculated as trivalent, with their 4f electrons held in the core, so those moments and levels are left out. Their PAW files are pslibrary's, regenerated with an added f projector that was set by agreement with VASP.", "The ground state's values with spin–orbit coupling are our DFT code's without it, plus the changes that VASP finds in r²SCAN, since our DFT code can't add it with our PAW files that hold 4f electrons in the core."], "caution": "The crystal's structure or ground state is in some doubt; see the notes after the results.", "structure": {"cell": {"a": 8.639, "c": 21.05}, "sites": [["Li", "3a", 0, 0, 0], ["Li", "9e", 0.5, 0, 0], ["Tb", "9d", 0.5, 0, 0.5], ["Er", "3b", 0, 0, 0.5], ["Te", "6c", 0, 0, 0.252], ["Te", "18h", 0.1653, 0.8347, 0.5848]], "relaxed_in": "r²SCAN+rVV10", "starting_structure": "a calculated one from the Alexandria database"}, "values": {"band_gap_eV": 1.51, "gap_type": null, "least_direct_gap_eV": null, "band_gap_with_spin_orbit_eV": 1.22}, "ground_state": {"method": "r²SCAN+rVV10", "program": "our DFT code", "energy_above_hull_meV_per_atom": 0, "band_gap_eV": 1.19, "band_gap_with_spin_orbit_eV": 0.9, "magnetic_order_without_4f_moments": "none"}, "notes_on_the_results": {"notes": ["The gap with spin–orbit coupling is HSE06's, less the 0.29 eV that the coupling takes from the gap in VASP's r²SCAN on this structure. That is only an estimate, and may be too wide, since VASP's band edges weren't searched for. The coupling can't be added in our DFT code, since our PAW files with 4f electrons in the core are only scalar-relativistic.", "The remaining notes are on the crystal's structure and ground state.", "The ground state's band edges weren't searched for again with spin–orbit coupling, so its gap with that may be too wide."]}, "run_times": {"this_property": ["Our DFT code, HSE06 single point (16 atoms, 50 k-points): 3.2 min on 16 vCPUs (Intel Xeon)."]}}